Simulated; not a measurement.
{"title": "Selective deposition: binding and first reactions of MoCp₂H₂ [bis(cyclopentadienyl)dihydridomolybdenum] on amorphous Ta₂O₅ with 4.7 OH per nm²", "notation": "A star marks what is bound to the surface. Cp is cyclopentadienyl.", "series": [{"series": "Selective deposition: MoCp₂H₂ [bis(cyclopentadienyl)dihydridomolybdenum] on each surface", "what_changes": "the surface"}, {"series": "Selective deposition: each precursor on amorphous Ta₂O₅ with 4.7 OH per nm²", "what_changes": "the precursor"}], "method": {"slab": "The slab was cut from a glass that the learned potential PET-MAD-S 1.6 quenched from the melt, and that r²SCAN+rVV10 relaxed to zero stress. Its lower part is held, and carries three split water molecules. That potential placed the water, and annealed the slab, and r²SCAN+rVV10 then chose among several forms. For this record DFT relaxed all but the 49 held atoms of the slab's 102 (Ta₂₄H₁₂O₆₆), in a periodic cell of 11.13 by 11.42 Å at 92° (1.27 nm²) that is 32.5 Å high.", "dft": "Plane-wave PAW DFT, with a cutoff of 540 eV (around which the plane waves fade out), the Γ point alone, Gaussian smearing of 0.01 eV and a dipole correction. Each gas is one molecule in a box, at the same cutoff. Structures were converged on r²SCAN+rVV10's own forces, to 0.03 eV/Å unless a doubt says otherwise, by our optimiser, in which a learned potential only chooses the next point. Each energy is then a single point with a search for lower electronic states, magnetic ones included. The values in HSE06-D3(BJ), optB88-vdW, rev-vdW-DF2 and ωB97M-V are such single points on r²SCAN+rVV10's structures, and not those methods' own minima or saddles. ωB97M-V was run only where r²SCAN+rVV10 gives the slab a gap of over 1.2 eV in all the states concerned.", "search_for_poses": "Poses of the whole molecule were proposed by the learned potential PET-MAD-S 1.6.0 and another learned potential, from 240 starts and by brief heating. DFT relaxed 7 of the lowest. The bound state is the lowest that stayed whole, of those and of the reactions' own starts, and a lower one may exist.", "search_for_reactions": "The sorts of reaction were chosen by rule, from the molecule's groups and the face's sites. Each was searched with the potential PET-MAD (PET-MAD-S 1.6, learned from r²SCAN without spin), with D3(BJ) added, from many docked starts at a few sites of each kind and from the lowest poses, by climbing from half-made bonds and by driving them. A second search with a learned potential proposed further paths. DFT followed the likeliest paths of the likeliest sorts, going by their tops and by how firmly their products are held. A product is its own path's, and a lower one may lie at another site. A saddle has a negative curvature in DFT, and was followed down on both sides. No barrier was searched for between the gas, the bound state and a path's own start. A lower path, or another reaction altogether, may exist.", "warnings": "The optimiser's points go through the program's interface for dynamics, which can warn of a trajectory's energy whenever the search jumps to an unrelated structure. A real change of electronic state at a given structure shows against its single point, and is then listed as a doubt.", "states": "All of these are r²SCAN+rVV10's, unless a key names another method. An atom's number is its place in the cell, and a bonded neighbour is any atom within about 1.3 times the sum of the covalent radii, which at a saddle can be a mere contact. Energies count from the surface before the step, with any arriving gas far away. An imaginary wavenumber is from DFT's curvature along a direction that the optimiser's model gave, so its size is a lower limit. A slab's gap and edges are those of the whole thin slab at its k-points, surface states and underside included, so they aren't the material's own. Where a molecule has no bound empty level, its LUMO is a state of its box. The dipole is the whole cell's, and is positive where its positive end is on top. Lists of vibrations hold the other atoms still, and so can give a smaller imaginary one. Positions are those of the molecule and the atoms that hold it, with the vacuum along +z."}, "known_errors": ["This method's transition states missed our check against measurements: r²SCAN+rVV10 put 18 of 19, mostly of small molecules on silicon and metals, lower against the gas than experiments do, and was off by 0.38 eV on average (76% of their mean size, or 3.7 decades in a rate at 250 °C), and rev-vdW-DF2 by 0.30 eV (59%). A second check judged r²SCAN+rVV10's mean errors by pass marks that we fixed beforehand. Its measurements are mostly of small molecules, and its desorptions mostly of weakly bound ones, near 200 K. The 55 free-energy barriers to desorption from metals were 22% off, mostly too high, which passes, but is no better than guessing one value for all (rev-vdW-DF2 was 30% off, mostly too low, and misses). Without Au and Ag r²SCAN+rVV10's error is 32%, which would miss. The 31 on bare oxides and graphite were 18% off, which passes (rev-vdW-DF2 was 29% off, and misses). The 20 prefactors of desorption were 1.5 decades off, mostly too high, which only just passes, but is no better than guessing one value for all. The 16 free-energy barriers to a first reaction on metals were 26% off, mostly too low, which misses (rev-vdW-DF2 was 26% off, mostly too low, and misses). The 14 free-energy barriers to a layer's decomposition on metals were 51% off, mostly too high, which misses, and is no better than guessing one value for all (rev-vdW-DF2 was 50% off, and misses). The worst was four times too high, in a perfect layer that left its fragments no free site, and 3 more layers gave no value. The 10 chances that a precursor reacts at a collision were 4.2 decades off, too high in 8, which misses, and is no better than guessing one value for all (rev-vdW-DF2 was 4.0 decades off, too high in 8, and misses). About half of those references are our estimates from the dose that saturates a face, whereas the calculation is for its best site. The 12 chances that H₂ or CH₄ reacts at a collision with a metal were 1.6 decades off, too high in 12, which passes (rev-vdW-DF2 was 1.0 decades off, too high in 10, and passes). The 43 full layers' densities were 27% off, which misses. On metals the outcome was right for 42 of 43 molecules that react on heating, and 18 of 27 that leave whole, which misses. Another 5 of its slowest cases hadn't ended. No rate was checked for a precursor of Mo, Ru or Hf, on a native oxide, or for any precursor on a layer.", "In r²SCAN+rVV10, 39 bound states moved by 0.02 eV on average (1% of the binding), and by 0.2 eV at most. The tops of 34 fastest reactions moved by 0.11 eV (11% of the barrier): four were lower by 0.1 to 0.5 eV, and three were higher, the worst by 0.8 and 1.2 eV. Once a slower reaction's top fell by 0.5 eV, which made it the fastest. Both searches share their potentials and their rules for sites, so they can miss the same path.", "Outside the rates, energies are electronic ones, extrapolated to no smearing, with no zero-point, thermal or entropy terms and no spin–orbit coupling. They hold for this slab and coverage, and the slab's size wasn't varied for this case.", "The face is one ideal slab, without steps, defects or impurities other than any that its description names, and it carries one such molecule in each cell.", "These are calculated steps on ideal slabs, and no forecast of whether or where a film grows, even where the methods agree. A rule that we built on such steps called 22 of 50 published cases of selective deposition rightly (44%), where always saying “no selectivity” gets 25.", "The Ta₂O₅ slab isn't in its lowest form. The values here count from the slab as it was prepared, unless they say otherwise."], "doubts": ["This is one patch of 1.3 nm² of one glass, whose sites differ from each other and from other patches'."], "binding": {"value": {"quantity": "adsorption energy, which is negative where it binds. With its sign turned it's the barrier to desorption, if none lies in the way of adsorption", "eV": {"r²SCAN+rVV10": -1.33, "HSE06-D3(BJ)": -1.6, "optB88-vdW": -1.46, "rev-vdW-DF2": -1.11, "ωB97M-V": -1.49}, "agreement": "The slab's 5 methods with dispersion agree on the sign, and span 0.49 eV, or 37% of r²SCAN+rVV10's value."}, "relaxed_poses_above_the_lowest_in_r²SCAN+rVV10_eV": "0.00, 0.00, 0.01, 0.02, 0.09, 0.52, 2.38 (it reacted). These are the relaxations' own energies, before any search for a lower magnetic state.", "held_by": "1 dihydrogen bond between its H and the face's H", "shortest_distances_Å": {"its H to the face's H": 1.82}, "states": {"the surface alone": {"bonded_neighbours_Å": {"Ta60": "O50 1.83, O53 1.94, O78 1.96, O70 1.96, O69 1.98"}, "bader_charges_e": {"Ta60": 2.98}, "gap_eV": {"r²SCAN+rVV10": 3.77, "HSE06-D3(BJ)": 4.87}, "band_edges_from_the_vacuum_eV": {"r²SCAN+rVV10": {"highest_filled": -6.63, "lowest_empty": -2.87}, "HSE06-D3(BJ)": {"highest_filled": -7.41, "lowest_empty": -2.54}}, "dipole_e_Å": 0.37}, "the free molecule": {"bonded_neighbours_Å": {"Mo103": "H125 1.68, H124 1.68, 10 C at 2.23 to 2.33", "H124": "Mo103 1.68"}, "bader_charges_e": {"Mo103": 1.35, "H124": -0.27}, "homo_lumo_gap_eV": {"r²SCAN+rVV10": 3.4, "HSE06-D3(BJ)": 3.9}}, "the bound molecule": {"bonded_neighbours_Å": {"Ta60": "O50 1.87, O53 1.95, O78 1.95, O70 1.96, O69 1.98, H124 2.21", "Mo103": "H125 1.69, H124 1.73, 10 C at 2.24 to 2.37", "H124": "Mo103 1.73, Ta60 2.21"}, "bader_charges_e": {"Ta60": 2.99, "Mo103": 1.39, "H124": -0.39, "sum over the atoms from the gas": 0.1}, "gap_eV": {"r²SCAN+rVV10": 1.6, "HSE06-D3(BJ)": 2.47}, "dipole_e_Å": 0.66}}, "vibrations": {"method": "r²SCAN+rVV10, harmonic, with imaginary wavenumbers written as negative", "moving_atoms": "C10H12Mo", "zero_point_energy_less_the_reactants_eV": 0.04, "wavenumbers_per_cm": [3267, 3252, 3251, 3246, 3237, 3233, 3224, 3223, 3220, 3216, 1888, 1821, 1458, 1449, 1443, 1440, 1395, 1388, 1368, 1364, 1284, 1275, 1130, 1126, 1090, 1084, 1079, 1070, 1031, 1026, 1016, 1006, 991, 972, 932, 914, 894, 880, 865, 858, 849, 847, 839, 830, 821, 813, 805, 793, 682, 627, 617, 615, 610, 529, 429, 412, 376, 363, 330, 256, 178, 135, 104, 95, 83, 67, 56, 47, 39]}, "positions_Å": "O50 4.18 -0.23 12.61; O53 1.64 0.88 13.72; Ta60 3.48 0.44 14.20; O69 4.98 0.82 15.43; O70 3.38 -1.34 15.02; O78 3.57 2.33 13.71; Mo103 1.78 1.44 17.59; C104 -0.16 0.85 16.52; C105 0.66 -0.30 16.44; C106 0.97 -0.73 17.75; C107 0.29 0.14 18.66; C108 -0.43 1.12 17.90; H109 -0.55 1.40 15.68; H110 1.03 -0.75 15.54; H111 1.61 -1.57 17.99; H112 0.30 0.06 19.73; H113 -1.08 1.89 18.28; C114 3.81 1.31 18.57; C115 3.80 2.53 17.81; C116 2.84 3.41 18.37; C117 2.21 2.76 19.45; C118 2.82 1.47 19.59; H119 4.48 0.48 18.45; H120 4.40 2.74 16.93; H121 2.61 4.39 18.00; H122 1.42 3.16 20.07; H123 2.58 0.74 20.35; H124 2.61 1.15 16.11; H125 1.25 2.74 16.65"}, "reactions": [{"sort": "exchange of its H with the face's O–H", "equation": "O–H* + MoCp₂H₂ → O–MoH(C₅H₅)₂* + H₂", "reacting_bonds": {"where_the_path's_search_began": "at an OH bonded to one Ta, with that group's own hydrogen", "bonds_to_form": ["H99–H125", "Mo103–O82"], "bonds_to_break": ["O82–H99", "Mo103–H125"]}, "outcome": "Two saddles were found on the path.", "values": [{"quantity": "barrier, from the bound molecule to the highest saddle", "eV": {"r²SCAN+rVV10": 1.4, "HSE06-D3(BJ)": 1.63, "optB88-vdW": 1.35, "rev-vdW-DF2": 1.3, "ωB97M-V": 1.57}, "agreement": "The slab's 5 methods with dispersion span 0.33 eV, or 24% of r²SCAN+rVV10's value."}, {"quantity": "energy of the highest saddle, from the reactants apart", "eV": {"r²SCAN+rVV10": 0.07, "HSE06-D3(BJ)": 0.03, "optB88-vdW": -0.11, "rev-vdW-DF2": 0.18, "ωB97M-V": 0.07}, "agreement": "The slab's 5 methods with dispersion disagree on the sign, and span 0.29 eV, about a value near zero."}, {"quantity": "reaction energy with all the products on the surface, from the reactants apart", "eV": {"r²SCAN+rVV10": -1.18, "HSE06-D3(BJ)": -1.17, "optB88-vdW": -1.37, "rev-vdW-DF2": -1.06, "ωB97M-V": -1.17}, "agreement": "The slab's 5 methods with dispersion agree on the sign, and span 0.31 eV, or 26% of r²SCAN+rVV10's value."}, {"quantity": "reaction energy with the by-product in the gas, from the reactants apart", "eV": {"r²SCAN+rVV10": -1.1, "HSE06-D3(BJ)": -1.07, "optB88-vdW": -1.28, "rev-vdW-DF2": -0.99, "ωB97M-V": -1.08}, "agreement": "The slab's 5 methods with dispersion agree on the sign, and span 0.29 eV, or 26% of r²SCAN+rVV10's value."}, {"quantity": "desorption energy of the by-product, which includes the surface's relaxation afterwards, with no barrier searched for", "eV": {"r²SCAN+rVV10": 0.07, "HSE06-D3(BJ)": 0.09, "optB88-vdW": 0.09, "rev-vdW-DF2": 0.07, "ωB97M-V": 0.09}, "agreement": "The slab's 5 methods with dispersion agree on the sign, and span 0.02 eV, about a value near zero."}], "states": [{"state": "the path's start", "is": "a minimum", "energy_eV": -1.23, "lengths_Å": {"H99–H125": 1.66, "Mo103–O82": 3.55, "O82–H99": 0.98, "Mo103–H125": 1.69}, "bonded_neighbours_Å": {"O82": "H99 0.98, Ta72 1.89", "H99": "O82 0.98", "Mo103": "H125 1.69, H124 1.72, 10 C at 2.24 to 2.37", "H125": "Mo103 1.69"}, "bader_charges_e": {"O82": -1.19, "H99": 0.6, "Mo103": 1.39, "H125": -0.31, "sum over the atoms from the gas": 0.11}, "gap_eV": {"r²SCAN+rVV10": 1.93, "HSE06-D3(BJ)": 2.84}, "dipole_e_Å": 0.71, "other_bonds_since_the_reactants": "Ta72–H124 formed"}, {"state": "saddle 1", "is": "a saddle", "energy_eV": -0.74, "lengths_Å": {"H99–H125": 0.97, "Mo103–O82": 3.35, "O82–H99": 1.5, "Mo103–H125": 1.73}, "angles_deg": {"O82–H99–H125": 144, "Mo103–H125–H99": 87, "H99–O82–Mo103": 16, "H125–Mo103–O82": 42}, "imaginary_wavenumber_per_cm": 391, "bonded_neighbours_Å": {"O82": "Ta72 1.78", "H99": "H125 0.97, Mo103 1.94", "Mo103": "H124 1.65, H125 1.73, H99 1.94, 10 C at 2.25 to 2.36", "H125": "H99 0.97, Mo103 1.73"}, "bader_charges_e": {"O82": -1.08, "H99": 0.24, "Mo103": 1.38, "H125": -0.2}, "gap_eV": {"r²SCAN+rVV10": 2.94, "HSE06-D3(BJ)": 3.84}, "dipole_e_Å": 1.14}, {"state": "intermediate 1", "is": "a minimum", "energy_eV": -0.79, "lengths_Å": {"H99–H125": 0.96, "Mo103–O82": 3.63, "O82–H99": 2.16, "Mo103–H125": 1.74}, "other_bonds_since_the_reactants": "H99–Mo103 formed"}, {"state": "saddle 2", "is": "a saddle", "energy_eV": 0.07, "lengths_Å": {"H99–H125": 0.76, "Mo103–O82": 2.89, "O82–H99": 1.96, "Mo103–H125": 2.38}, "angles_deg": {"O82–H99–H125": 151, "Mo103–H125–H99": 90, "H99–O82–Mo103": 58, "H125–Mo103–O82": 59}, "imaginary_wavenumber_per_cm": 408, "bonded_neighbours_Å": {"O82": "Ta72 1.77", "H99": "H125 0.76", "Mo103": "H124 1.65, 10 C at 2.22 to 2.34", "H125": "H99 0.76"}, "bader_charges_e": {"O82": -1.1, "H99": 0.08, "Mo103": 1.44, "H125": -0.09}, "gap_eV": {"r²SCAN+rVV10": 1.67, "HSE06-D3(BJ)": 2.68}, "dipole_e_Å": 1.16}, {"state": "the path's end", "is": "a minimum", "energy_eV": -1.18, "lengths_Å": {"H99–H125": 0.75, "Mo103–O82": 2.1, "O82–H99": 2.47, "Mo103–H125": 4.16}, "bonded_neighbours_Å": {"O82": "Ta72 1.83, Mo103 2.10", "H99": "H125 0.75", "Mo103": "H124 1.67, O82 2.10, 10 C at 2.24 to 2.39", "H125": "H99 0.75"}, "bader_charges_e": {"O82": -1.12, "H99": 0.04, "Mo103": 1.54, "H125": -0.04}, "gap_eV": {"r²SCAN+rVV10": 2.18, "HSE06-D3(BJ)": 3.08}, "dipole_e_Å": 1.01}, {"state": "the surface after the step", "is": "a minimum", "lengths_Å": {"Mo103–O82": 2.11}, "bonded_neighbours_Å": {"O82": "Ta72 1.82, Mo103 2.11", "Mo103": "H124 1.67, O82 2.11, 10 C at 2.24 to 2.39"}, "bader_charges_e": {"O82": -1.12, "Mo103": 1.54}, "gap_eV": {"r²SCAN+rVV10": 2.17, "HSE06-D3(BJ)": 3.07}, "band_edges_from_the_vacuum_eV": {"r²SCAN+rVV10": {"highest_filled": -4.11, "lowest_empty": -1.95}, "HSE06-D3(BJ)": {"highest_filled": -4.66, "lowest_empty": -1.59}}, "dipole_e_Å": 1.03}, {"state": "the leaving gas", "is": "a molecule of H₂", "lengths_Å": {"H99–H125": 0.74}, "bonded_neighbours_Å": {"H99": "H125 0.74", "H125": "H99 0.74"}, "bader_charges_e": {"H99": 0.0, "H125": 0.0}, "homo_lumo_gap_eV": {"r²SCAN+rVV10": 10.91, "HSE06-D3(BJ)": 11.48}}], "vibrations_at_its_top": {"method": "r²SCAN+rVV10, harmonic, with imaginary wavenumbers written as negative", "moving_atoms": "C10H13MoO", "zero_point_energy_less_the_reactants_eV": -0.03, "wavenumbers_per_cm": [4025, 3253, 3249, 3244, 3239, 3232, 3228, 3222, 3218, 3183, 3178, 2037, 1457, 1456, 1437, 1435, 1383, 1378, 1368, 1358, 1286, 1284, 1123, 1120, 1099, 1093, 1082, 1066, 1029, 1022, 1014, 1007, 1000, 974, 936, 927, 906, 896, 887, 864, 859, 853, 849, 842, 838, 804, 782, 773, 751, 724, 622, 618, 613, 596, 573, 454, 423, 416, 391, 371, 330, 317, 287, 262, 230, 190, 170, 97, 92, 76, 66, 50, 44, 27, -443]}, "positions_Å": {"saddle 2": "Ta72 8.02 3.81 15.90; O82 8.49 4.19 17.56; H99 8.19 3.70 19.43; Mo103 6.28 5.28 19.08; C104 7.42 6.75 20.42; C105 8.10 6.73 19.16; C106 7.24 7.19 18.15; C107 5.97 7.47 18.74; C108 6.10 7.21 20.15; H109 7.85 6.51 21.38; H110 9.09 6.33 18.98; H111 7.49 7.27 17.10; H112 5.08 7.82 18.22; H113 5.34 7.40 20.90; C114 4.06 5.04 18.78; C115 4.64 3.96 18.06; C116 5.35 3.16 18.97; C117 5.19 3.69 20.29; C118 4.39 4.86 20.17; H119 3.46 5.83 18.36; H120 4.57 3.82 16.99; H121 5.95 2.30 18.71; H122 5.56 3.25 21.20; H123 4.04 5.48 20.98; H124 6.28 5.29 17.44; H125 7.87 3.83 20.11", "the surface after the step": "Ta72 8.04 3.84 15.93; O82 8.69 4.17 17.60; Mo103 7.39 5.28 18.83; C104 9.09 6.62 19.68; C105 9.12 6.82 18.28; C106 7.88 7.34 17.85; C107 7.04 7.50 19.00; C108 7.80 7.07 20.13; H109 9.90 6.26 20.29; H110 9.92 6.51 17.62; H111 7.63 7.56 16.83; H112 6.04 7.91 18.99; H113 7.49 7.12 21.16; C114 5.32 4.81 19.52; C115 5.69 3.72 18.67; C116 6.76 3.02 19.28; C117 7.10 3.66 20.48; C118 6.19 4.76 20.65; H119 4.49 5.48 19.36; H120 5.22 3.47 17.72; H121 7.28 2.19 18.83; H122 7.87 3.35 21.17; H123 6.13 5.40 21.51; H124 6.59 5.45 17.38"}}, {"sort": "scission of its Mo–H bond", "equation": "MoCp₂H₂ → MoH(C₅H₅)₂* + H*", "reacting_bonds": {"where_the_path's_search_began": "with the molecule's Mo brought to an OH bonded to one Ta, and its H to a Ta atom bonded to five O, across the bond between those", "bonds_to_form": ["Mo103–O82", "H124–Ta72"], "bonds_to_break": ["Mo103–H124"], "bonds_free_to_break_or_stay": ["O82–Ta72"]}, "outcome": "One saddle was found on the path.", "values": [{"quantity": "barrier, from the bound molecule to the highest saddle", "eV": {"r²SCAN+rVV10": 1.81, "HSE06-D3(BJ)": 1.95, "optB88-vdW": 1.78, "rev-vdW-DF2": 1.73, "ωB97M-V": 1.95}, "agreement": "The slab's 5 methods with dispersion span 0.22 eV, or 12% of r²SCAN+rVV10's value."}, {"quantity": "energy of the highest saddle, from the reactants apart", "eV": {"r²SCAN+rVV10": 0.47, "HSE06-D3(BJ)": 0.35, "optB88-vdW": 0.33, "rev-vdW-DF2": 0.61, "ωB97M-V": 0.46}, "agreement": "The slab's 5 methods with dispersion agree on the sign, and span 0.28 eV, or 60% of r²SCAN+rVV10's value."}, {"quantity": "reaction energy with all the products on the surface, from the reactants apart", "eV": {"r²SCAN+rVV10": -0.29, "HSE06-D3(BJ)": -0.41, "optB88-vdW": -0.4, "rev-vdW-DF2": -0.09, "ωB97M-V": -0.42}, "agreement": "The slab's 5 methods with dispersion agree on the sign, and span 0.33 eV, or 114% of r²SCAN+rVV10's value."}], "states": [{"state": "the saddle", "is": "a saddle", "energy_eV": 0.47, "lengths_Å": {"Mo103–O82": 2.54, "H124–Ta72": 1.79, "Mo103–H124": 2.34, "O82–Ta72": 2.03}, "angles_deg": {"H124–Mo103–O82": 51, "Ta72–O82–Mo103": 100, "Mo103–H124–Ta72": 117, "O82–Ta72–H124": 66}, "imaginary_wavenumber_per_cm": 267, "bonded_neighbours_Å": {"Ta72": "H124 1.79, O56 1.89, O66 1.94, O68 2.00, O82 2.03, O63 2.07", "O82": "H99 0.97, Ta72 2.03, Mo103 2.54", "Mo103": "H125 1.66, 10 C at 2.22 to 2.35, O82 2.54", "H124": "Ta72 1.79"}, "bader_charges_e": {"Ta72": 2.84, "O82": -1.2, "Mo103": 1.47, "H124": -0.4, "sum over the atoms from the gas": 0.42}, "gap_eV": {"r²SCAN+rVV10": 1.6, "HSE06-D3(BJ)": 2.51}, "dipole_e_Å": 1.03}, {"state": "the path's end", "is": "a minimum", "energy_eV": -0.29, "lengths_Å": {"Mo103–O82": 2.14, "H124–Ta72": 1.78, "Mo103–H124": 3.55, "O82–Ta72": 2.09}, "bonded_neighbours_Å": {"Ta72": "H124 1.78, O66 1.92, O56 1.92, O68 1.97, O63 2.08, O82 2.09", "O82": "H99 0.96, Ta72 2.09, Mo103 2.14", "Mo103": "H125 1.68, O82 2.14, 10 C at 2.23 to 2.37", "H124": "Ta72 1.78"}, "bader_charges_e": {"Ta72": 2.87, "O82": -1.22, "Mo103": 1.53, "H124": -0.46, "sum over the atoms from the gas": 0.35}, "gap_eV": {"r²SCAN+rVV10": 2.44, "HSE06-D3(BJ)": 3.36}, "dipole_e_Å": 0.99}]}, {"sort": "exchange of its C₅H₅ with the face's O–H", "equation": "O–H* + MoCp₂H₂ → O–MoH₂(C₅H₅)* + CpH", "reacting_bonds": {"where_the_path's_search_began": "at an OH bonded to one Ta, with that group's own hydrogen", "bonds_to_form": ["H95–C104", "Mo103–O94"], "bonds_to_break": ["O94–H95"], "bonds_free_to_break_or_stay": ["Mo103–C104", "Mo103–C105", "Mo103–C106", "Mo103–C107", "Mo103–C108"]}, "outcome": "Two saddles were found on the path. The product has a lower form, which a learned potential found and DFT relaxed, and the way to it wasn't calculated.", "values": [{"quantity": "barrier, from the bound molecule to the highest saddle", "eV": {"r²SCAN+rVV10": 2.14, "HSE06-D3(BJ)": 2.51, "optB88-vdW": 2.1, "rev-vdW-DF2": 1.95}, "agreement": "The slab's 4 methods with dispersion span 0.56 eV, or 26% of r²SCAN+rVV10's value."}, {"quantity": "energy of the highest saddle, from the reactants apart", "eV": {"r²SCAN+rVV10": 0.8, "HSE06-D3(BJ)": 0.91, "optB88-vdW": 0.64, "rev-vdW-DF2": 0.83}, "agreement": "The slab's 4 methods with dispersion agree on the sign, and span 0.27 eV, or 34% of r²SCAN+rVV10's value."}, {"quantity": "reaction energy with all the products on the surface, from the reactants apart", "eV": {"r²SCAN+rVV10": -0.34, "HSE06-D3(BJ)": -0.23, "optB88-vdW": -0.49, "rev-vdW-DF2": -0.28}, "agreement": "The slab's 4 methods with dispersion agree on the sign, and span 0.26 eV, or 76% of r²SCAN+rVV10's value."}, {"quantity": "reaction energy with the by-product in the gas, from the reactants apart", "eV": {"r²SCAN+rVV10": 1.04, "HSE06-D3(BJ)": 1.03, "optB88-vdW": 0.81, "rev-vdW-DF2": 1.01}, "agreement": "The slab's 4 methods with dispersion agree on the sign, and span 0.23 eV, or 22% of r²SCAN+rVV10's value."}, {"quantity": "the same, with the product in its settled form", "eV": {"r²SCAN+rVV10": 0.94, "HSE06-D3(BJ)": 0.93, "optB88-vdW": 0.7, "rev-vdW-DF2": 0.9}, "agreement": "The slab's 4 methods with dispersion agree on the sign, and span 0.24 eV, or 26% of r²SCAN+rVV10's value."}, {"quantity": "desorption energy of the by-product, which includes the surface's relaxation afterwards, with no barrier searched for", "eV": {"r²SCAN+rVV10": 1.38, "HSE06-D3(BJ)": 1.26, "optB88-vdW": 1.3, "rev-vdW-DF2": 1.29}, "agreement": "The slab's 4 methods with dispersion agree on the sign, and span 0.12 eV, or 9% of r²SCAN+rVV10's value."}], "notes": ["HSE06-D3(BJ)'s values are less sure, since the program warned of the settled product (unconfirmed state).", "ωB97M-V's values are less sure, since the program warned of the settled product (unconfirmed state)."], "states": [{"state": "saddle 2", "is": "a saddle", "energy_eV": 0.8, "lengths_Å": {"H95–C104": 1.37, "Mo103–O94": 2.13, "O94–H95": 1.22, "Mo103–C104": 3.05, "Mo103–C105": 3.1, "Mo103–C106": 2.5, "Mo103–C107": 2.19, "Mo103–C108": 2.38}, "angles_deg": {"O94–H95–C104": 149, "Mo103–C104–H95": 58, "H95–O94–Mo103": 99, "C104–Mo103–O94": 54, "C105–Mo103–O94": 63, "C106–Mo103–O94": 89, "C107–Mo103–O94": 105, "C108–Mo103–O94": 77}, "imaginary_wavenumber_per_cm": 1091, "bonded_neighbours_Å": {"O94": "H95 1.22, Ta77 1.93, Mo103 2.13", "H95": "O94 1.22, C104 1.37", "Mo103": "H124 1.67, H125 1.73, O94 2.13, 8 C at 2.19 to 2.50", "C104": "H109 1.08, H95 1.37, C105 1.41, C108 1.49", "C105": "H110 1.08, C106 1.41, C104 1.41", "C106": "H111 1.08, C105 1.41, C107 1.45, Mo103 2.50", "C107": "H112 1.08, C108 1.43, C106 1.45, Mo103 2.19", "C108": "H113 1.08, C107 1.43, C104 1.49, Mo103 2.38"}, "bader_charges_e": {"O94": -1.17, "H95": 0.42, "Mo103": 1.55, "C104": -0.16, "C105": -0.04, "C106": -0.16, "C107": -0.15, "C108": -0.17}, "gap_eV": {"r²SCAN+rVV10": 1.83, "HSE06-D3(BJ)": 2.69}, "dipole_e_Å": 0.65}, {"state": "the path's end", "is": "a minimum", "energy_eV": -0.34, "lengths_Å": {"H95–C104": 1.09, "Mo103–O94": 2.07, "O94–H95": 2.24, "Mo103–C104": 2.82, "Mo103–C105": 2.33, "Mo103–C106": 2.3, "Mo103–C107": 2.26, "Mo103–C108": 2.28}, "bonded_neighbours_Å": {"O94": "Ta77 1.83, Mo103 2.07", "H95": "C104 1.09", "Mo103": "H124 1.67, H125 1.71, O94 2.07, 9 C at 2.26 to 2.40", "C104": "H95 1.09, H109 1.10, C105 1.51, C108 1.52", "C105": "H110 1.08, C106 1.42, C104 1.51, Mo103 2.33", "C106": "H111 1.08, C107 1.42, C105 1.42, Mo103 2.30", "C107": "H112 1.08, C106 1.42, C108 1.43, Mo103 2.26", "C108": "H113 1.08, C107 1.43, C104 1.52, Mo103 2.28"}, "bader_charges_e": {"O94": -1.14, "H95": 0.05, "Mo103": 1.64, "C104": 0.1, "C105": -0.15, "C106": -0.11, "C107": -0.15, "C108": -0.16}, "gap_eV": {"r²SCAN+rVV10": 2.93, "HSE06-D3(BJ)": 3.75}, "dipole_e_Å": 1.37}, {"state": "the surface after the step", "is": "a minimum", "lengths_Å": {"Mo103–O94": 1.85}, "bonded_neighbours_Å": {"O94": "Mo103 1.85, Ta77 1.96", "Mo103": "H124 1.67, H125 1.70, O94 1.85, C116 2.16, C115 2.22, C117 2.24, C114 2.39, C118 2.40"}, "bader_charges_e": {"O94": -1.16, "Mo103": 1.54}, "gap_eV": {"r²SCAN+rVV10": 1.57, "HSE06-D3(BJ)": 2.57}, "band_edges_from_the_vacuum_eV": {"r²SCAN+rVV10": {"highest_filled": -4.49, "lowest_empty": -2.92}, "HSE06-D3(BJ)": {"highest_filled": -5.13, "lowest_empty": -2.56}}, "dipole_e_Å": 0.34}, {"state": "the settled product", "bonded_neighbours_Å": {"O94": "Mo103 1.84, Ta77 1.97", "Mo103": "H125 1.68, H124 1.70, O94 1.84, C116 2.17, C117 2.22, C115 2.25, C118 2.38, C114 2.40"}, "bader_charges_e": {"O94": -1.15, "Mo103": 1.54}, "gap_eV": {"r²SCAN+rVV10": 1.72, "HSE06-D3(BJ)": 2.72}, "dipole_e_Å": 0.47}]}], "rates": {"about": "Rates are by transition-state theory, from each named method's energies on r²SCAN+rVV10's structures, with a value for each temperature. The spread is the range of the methods' logarithms. rev-vdW-DF2 and optB88-vdW are close kin, so their agreement shows little. Gases are ideal, with their translation, rigid rotation, symmetry number and spin. Calculated vibrations are r²SCAN+rVV10's harmonic ones, of the whole molecule and of the surface's light atoms that it engages. A small imaginary one counts as real, and any under 50 cm⁻¹ is raised to that. Estimated vibrations come from a rule of ours, which turns a gas's rigid motions into soft vibrations and is fitted to calculated ones, so their prefactors are only typical ones. On 919 calculated states, most of them outside that fit, it misses the free energy's thermal part by 12% on average (about 13-fold in a rate at 280 °C), and by far more with bulky ligands, so it's shifted to match a like calculated state where there is one. Every site is taken to cover 0.2 nm², to match the calculated one, to ignore its neighbours and to trap each molecule that strikes it while it's empty. Desorption follows from that by detailed balance. “At once” marks a constant over kT/h, about 10¹³ s⁻¹, where this theory fails and no spread is given. A reaction's rate is how fast an unreacted site is converted for good, if that were its only reaction. A product can fall back until its by-product leaves, or until a further step uses it up, which is assumed to take a second. Only the time that a site spends unreacted is counted, so a rate can exceed that step's. The rate includes the wait for a molecule, so it can't exceed the collisions, and methods that all reach that limit may still differ on the barrier. Tunnelling, other conformers and a weakly bound molecule's free gliding are left out, so the spread isn't the whole error. These are single steps on an ideal face, and not rates of growth.", "celsius": [150, 250, 350, 450], "gas_pressure_Pa": 10, "log10_collisions_with_a_site_per_second": [4.2, 4.2, 4.1, 4.1], "the_whole_molecule": {"vibrations": "calculated", "entropy_of_adsorption_J_per_mol_K_at_250_C_and_1_bar": -186, "desorption": {"log10_prefactor_per_second_at_250_C": 17.7, "arrhenius_activation_energy_eV_at_250_C": {"r²SCAN+rVV10": 1.22, "rev-vdW-DF2": 1.0, "optB88-vdW": 1.34, "HSE06-D3(BJ)": 1.48, "ωB97M-V": 1.38}, "log10_rate_constant_per_second": {"r²SCAN+rVV10": [3.2, 6.0, 7.9, 9.2], "rev-vdW-DF2": [5.8, 8.1, 9.6, 10.7], "optB88-vdW": [1.8, 4.8, 6.9, 8.3], "HSE06-D3(BJ)": [0.1, 3.5, 5.7, 7.4], "ωB97M-V": [1.3, 4.5, 6.6, 8.1], "spread": [5.7, 4.6, 3.9, 3.3]}}, "log10_share_of_sites_taken_if_it_did_not_react": {"r²SCAN+rVV10": [0.0, -1.8, -3.7, -5.1], "rev-vdW-DF2": [-1.6, -3.9, -5.5, -6.6], "optB88-vdW": [0.0, -0.7, -2.7, -4.2], "HSE06-D3(BJ)": [0.0, -0.1, -1.6, -3.2], "ωB97M-V": [0.0, -0.5, -2.4, -4.0], "spread": [1.6, 3.8, 3.9, 3.4]}}, "reactions": [{"equation": "O–H* + MoCp₂H₂ → O–MoH(C₅H₅)₂* + H₂", "vibrations": "calculated", "over_its_transition_state_from_the_bound_molecule": {"log10_prefactor_per_second_at_250_C": 12.9, "arrhenius_activation_energy_eV_at_250_C": {"r²SCAN+rVV10": 1.35, "rev-vdW-DF2": 1.25, "optB88-vdW": 1.3, "HSE06-D3(BJ)": 1.58, "ωB97M-V": 1.52}, "log10_rate_constant_per_second": {"r²SCAN+rVV10": [-3.2, -0.2, 1.9, 3.4], "rev-vdW-DF2": [-2.0, 0.8, 2.8, 4.2], "optB88-vdW": [-2.6, 0.4, 2.4, 3.8], "HSE06-D3(BJ)": [-6.0, -2.4, 0.1, 1.8], "ωB97M-V": [-5.2, -1.8, 0.6, 2.3], "spread": [4.0, 3.2, 2.7, 2.4]}}, "log10_reverse_rate_constant_per_second": {"r²SCAN+rVV10": [-3.7, -0.9, 1.0, 2.4], "rev-vdW-DF2": [-3.7, -0.9, 1.0, 2.4], "optB88-vdW": [-3.9, -1.0, 0.9, 2.3], "HSE06-D3(BJ)": [-3.2, -0.5, 1.4, 2.7], "ωB97M-V": [-3.7, -0.9, 1.1, 2.4], "spread": [0.7, 0.5, 0.5, 0.4]}, "desorption_of_its_by_product": {"log10_prefactor_per_second_at_250_C": 12.7, "arrhenius_activation_energy_eV_at_250_C": {"HSE06-D3(BJ)": 0.0}, "log10_rate_constant_per_second": {"r²SCAN+rVV10": [12.9, 12.9, 12.8, 12.8], "rev-vdW-DF2": [12.9, 12.9, 12.8, 12.8], "optB88-vdW": [12.7, 12.7, 12.7, 12.6], "HSE06-D3(BJ)": [12.6, 12.6, 12.6, 12.6], "ωB97M-V": [12.7, 12.7, 12.7, 12.7], "spread": [0.3, 0.3, 0.2, 0.2]}}, "log10_chance_that_a_colliding_molecule_reacts_before_it_leaves": {"r²SCAN+rVV10": [-6.5, -6.2, -5.9, -5.7], "rev-vdW-DF2": [-7.8, -7.3, -6.9, -6.5], "optB88-vdW": [-4.3, -4.5, -4.5, -4.5], "HSE06-D3(BJ)": [-6.1, -5.8, -5.7, -5.5], "ωB97M-V": [-6.5, -6.2, -6.0, -5.8], "spread": [3.5, 2.8, 2.4, 2.0]}, "log10_rate_per_site_per_second_if_it_were_the_only_reaction": {"r²SCAN+rVV10": [-3.3, -2.0, -1.8, -1.6], "rev-vdW-DF2": [-3.6, -3.1, -2.7, -2.4], "optB88-vdW": [-2.6, -0.4, -0.4, -0.4], "HSE06-D3(BJ)": [-6.0, -2.5, -1.5, -1.4], "ωB97M-V": [-5.2, -2.2, -1.8, -1.7], "spread": [3.4, 2.7, 2.3, 2.0]}}, {"equation": "MoCp₂H₂ → MoH(C₅H₅)₂* + H*", "note": "By r²SCAN+rVV10 at 150 °C its product mostly falls back, so its rate rests on the assumed further step, and would be higher if that is quicker.", "vibrations": "calculated and estimated", "over_its_transition_state_from_the_bound_molecule": {"log10_prefactor_per_second_at_250_C": 12.9, "log10_rate_constant_per_second": {"r²SCAN+rVV10": [-7.4, -3.5, -0.9, 1.0], "rev-vdW-DF2": [-6.5, -2.8, -0.2, 1.6], "optB88-vdW": [-7.1, -3.3, -0.7, 1.2], "HSE06-D3(BJ)": [-9.1, -4.9, -2.1, 0.0], "ωB97M-V": [-9.2, -5.0, -2.1, 0.0], "spread": [2.7, 2.2, 1.9, 1.6]}}, "log10_rate_per_site_per_second_if_it_were_the_only_reaction": {"r²SCAN+rVV10": [-11.0, -10.7, -11.2, -11.6], "rev-vdW-DF2": [-12.3, -12.7, -12.9, -13.0], "optB88-vdW": [-11.0, -9.7, -10.3, -10.8], "HSE06-D3(BJ)": [-12.6, -10.3, -10.2, -10.7], "ωB97M-V": [-11.3, -9.6, -10.2, -10.7], "spread": [1.6, 3.1, 2.7, 2.3]}}, {"equation": "O–H* + MoCp₂H₂ → O–MoH₂(C₅H₅)* + CpH", "vibrations": "calculated and estimated", "over_its_transition_state_from_the_bound_molecule": {"log10_prefactor_per_second_at_250_C": 12.9, "log10_rate_constant_per_second": {"r²SCAN+rVV10": [-10.7, -6.2, -3.2, -0.9], "rev-vdW-DF2": [-8.4, -4.4, -1.6, 0.4], "optB88-vdW": [-10.3, -5.9, -2.8, -0.7], "HSE06-D3(BJ)": [-15.2, -9.8, -6.2, -3.5], "spread": [6.8, 5.4, 4.6, 3.9]}}, "log10_rate_per_site_per_second_if_it_were_the_only_reaction": {"r²SCAN+rVV10": [-10.8, -8.1, -6.9, -6.0], "rev-vdW-DF2": [-10.1, -8.3, -7.1, -6.2], "optB88-vdW": [-10.3, -6.6, -5.6, -4.9], "HSE06-D3(BJ)": [-15.2, -9.9, -7.8, -6.8], "spread": [5.1, 3.3, 2.2, 1.9]}}]}, "run_times": ["placing of the adsorbate's starts, by geometry alone: 5 s on 4 vCPUs (Intel Xeon).", "relaxations with a learned potential, and not DFT, 2 runs (125 atoms): 2 to 41 s each on one shared H100.", "anneals by molecular dynamics, and relaxations with a learned potential, and not DFT, 5 runs (114 to 125 atoms): 37 to 88 s each on one shared H100.", "search for poses with the learned potential PET-MAD-S 1.6.0 and D3 (125 atoms): 1,957 s on 16 vCPUs (AMD EPYC).", "r²SCAN+rVV10 relaxation, with the learned potential PET-MAD choosing the steps, 20 runs (102 to 125 atoms): 47 to 1,296 s each on 16 vCPUs (AMD EPYC, Intel Xeon).", "r²SCAN+rVV10 single point, with a search for lower electronic states, 28 runs (102 to 125 atoms): 92 to 1,023 s each on 16 vCPUs (AMD EPYC, Intel Xeon).", "r²SCAN+rVV10 relaxation of a molecule in the DFT code, with the learned potential PET-MAD choosing the steps, 5 runs (2 to 23 atoms): 26 to 298 s each on 8 vCPUs (AMD EPYC, Intel Xeon).", "r²SCAN+rVV10 single point of a molecule in the DFT code, with a search for lower electronic states, 4 runs (2 to 23 atoms): 31 to 86 s each on 8 vCPUs (AMD EPYC, Intel Xeon).", "search for the step's paths with the learned potential PET-MAD and D3(BJ), 3 runs (125 atoms): 3,470 to 14,227 s each on 32 vCPUs (AMD EPYC).", "first guesses at the step's saddles with the learned potential PET-MAD and D3(BJ), 3 runs (125 atoms): 314 to 446 s each on 16 vCPUs (AMD EPYC, Intel Xeon).", "searches for saddles and their ends with a learned potential, and not DFT, 9 runs (125 atoms): 19 to 595 s each on one shared H100.", "turning groups about their bonds, with no energies, 3 runs: 3 s each on 4 vCPUs (AMD EPYC).", "checks of the proposed structures with the learned potential PET-MAD and D3(BJ), 3 runs (125 atoms): 471 to 1,502 s each on 8 vCPUs (AMD EPYC).", "r²SCAN+rVV10 search for saddles and their ends in the DFT code, with the learned potential PET-MAD choosing the steps, 4 runs (125 atoms): 1,232 to 17,494 s each on 32 vCPUs (AMD EPYC, Intel Xeon).", "rev-vdW-DF2 single point of a molecule in the DFT code, with a search for lower electronic states, 4 runs (2 to 23 atoms): 9 to 78 s each on 8 vCPUs (AMD EPYC, Intel Xeon).", "optB88-vdW single point of a molecule in the DFT code, with a search for lower electronic states, 4 runs (2 to 23 atoms): 9 to 76 s each on 8 vCPUs (AMD EPYC, Intel Xeon).", "HSE06-D3(BJ) single point of a molecule in the DFT code, with a search for lower electronic states (23 atoms): 8 s on one H200.", "ωB97M-V single point of a molecule in the DFT code, with a search for lower electronic states (23 atoms): 16 s on one H200.", "HSE06-D3(BJ) single point of a molecule in the DFT code, with a search for lower electronic states, 3 runs (2 to 11 atoms): 9 to 73 s each on 8 vCPUs (AMD EPYC, Intel Xeon).", "ωB97M-V single point of a molecule in the DFT code, with a search for lower electronic states, 2 runs (2 atoms): 23 to 62 s each on 8 vCPUs (AMD EPYC, Intel Xeon).", "rev-vdW-DF2 single point, with a search for lower electronic states, 5 runs (102 to 125 atoms): 45 to 315 s each on 16 vCPUs (AMD EPYC, Intel Xeon).", "optB88-vdW single point, with a search for lower electronic states, 5 runs (102 to 125 atoms): 48 to 250 s each on 16 vCPUs (AMD EPYC, Intel Xeon).", "HSE06-D3(BJ) single point, with a search for lower electronic states (102 atoms): 17 s on one H200.", "ωB97M-V single point, with a search for lower electronic states (102 atoms): 52 s on one H200.", "rev-vdW-DF2 single points on 5 structures in the DFT code, with a search for lower electronic states, 2 runs (125 atoms): 372 to 521 s each on 16 vCPUs (AMD EPYC, Intel Xeon).", "optB88-vdW single points on 5 structures in the DFT code, with a search for lower electronic states, 2 runs (125 atoms): 457 to 511 s each on 16 vCPUs (AMD EPYC).", "HSE06-D3(BJ) single points on 5 structures in the DFT code, with a search for lower electronic states, 2 runs (125 atoms): 2,690 to 2,736 s each on 16 vCPUs (AMD EPYC).", "ωB97M-V single points on 5 structures in the DFT code, with a search for lower electronic states (125 atoms): 11,209 s on 16 vCPUs (AMD EPYC).", "rev-vdW-DF2 single points on 3 structures in the DFT code, with a search for lower electronic states (125 atoms): 184 s on 16 vCPUs (AMD EPYC).", "optB88-vdW single points on 3 structures in the DFT code, with a search for lower electronic states (125 atoms): 359 s on 16 vCPUs (Intel Xeon).", "HSE06-D3(BJ) single points on 3 structures in the DFT code, with a search for lower electronic states (125 atoms): 1,299 s on 16 vCPUs (AMD EPYC).", "ωB97M-V single points on 3 structures in the DFT code, with a search for lower electronic states (125 atoms): 20,742 s on 16 vCPUs (Intel Xeon).", "r²SCAN+rVV10 search for saddles and their ends in the DFT code, with the learned potential PET-MAD choosing the steps, 2 runs (125 atoms): 1,102 to 2,887 s each on 16 vCPUs (AMD EPYC, Intel Xeon).", "HSE06-D3(BJ) single point, with a search for lower electronic states, 4 runs (114 to 125 atoms): 483 to 4,248 s each on 16 vCPUs (AMD EPYC, Intel Xeon).", "a run of the DFT code that needed more memory, 3 runs (114 to 125 atoms): 2,565 to 4,170 s each on 16 vCPUs (AMD EPYC, Intel Xeon).", "ωB97M-V single point, with a search for lower electronic states, 3 runs (114 to 125 atoms): 1,175 to 7,874 s each on 32 vCPUs (AMD EPYC, Intel Xeon).", "search for the lowest product with the learned potential PET-MAD and D3(BJ) (125 atoms): 782 s on 16 vCPUs (AMD EPYC).", "r²SCAN+rVV10 search near a path's top in the DFT code, with the learned potential PET-MAD choosing the steps (125 atoms): 1,327 s on 16 vCPUs (AMD EPYC).", "ωB97M-V single point, with a search for lower electronic states (123 atoms): 6,199 s on 16 vCPUs (Intel Xeon).", "r²SCAN+rVV10 force constants by finite differences in the DFT code, 15 runs (102 to 125 atoms): 154 to 2,370 s each on 16 vCPUs (AMD EPYC, Intel Xeon).", "r²SCAN+rVV10 force constants by finite differences in the DFT code, 2 runs (2 to 23 atoms): 55 to 1,501 s each on 8 vCPUs (Intel Xeon)."]}